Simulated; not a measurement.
{"formula": "Bi2Pt2O7", "space_group": "Fd-3m", "property": "point defect", "of": {"defect": "interstitial O"}, "method": {"name": "DD-RSH-CAM supercell at one k-point, with the atoms held where r²SCAN left them after a search in PBEsol, and corrected for its size", "program": "VASP 6.6.1, with our DFT code for the band gap and the permittivities, and pydefect 0.10.1 for the correction"}, "notes": ["Charges from 0 to −2 were calculated, in a supercell of 88 atoms whose images lie 10.4 Å apart. There, at one mean-value k-point, away from Γ, VASP relaxed ten defect structures with PBEsol, and then, with r²SCAN, the best at each charge that the defect held. A relaxation stops, often at its first step in the second functional, once it is predicted to gain under 4 meV more in the first or 8 meV in the second, and that gain is counted. One that runs out of steps may have up to 50 meV left. The size correction (after Kumagai and Oba) uses a static permittivity of 34.", "Each charge's spin was chosen at a k-point that splits degenerate levels, and in PBEsol unless another came close there, so a higher one may be the true one. Only its likeliest places were calculated, so a lower one may have been missed. Only the nearest neighbours are listed, so longer bonds may be left out.", "The remaining notes are on the crystal's structure and ground state.", "The ground state's two gaps alone don't show whether spin–orbit coupling has inverted the bands.", "With spin–orbit coupling a gap in r²SCAN is usually too narrow, unless the bands are inverted, so it needn't be nearer the real one than the gap without."], "caution": "Some of these results are doubtful; see the notes after them.", "values": {"host_band_gap_eV": 2.46, "stable_charges": [0, -1, -2], "further_charges_may_be_stable": true, "transition_levels": [{"charges": "0/-1", "above_valence_band_eV": null, "below_conduction_band_eV": null}, {"charges": "-1/-2", "above_valence_band_eV": 0.53, "below_conduction_band_eV": 1.92}]}, "structure": {"origin_choice": 2, "cell": {"a": 10.423}, "sites": [["Bi", "16c", 0, 0, 0], ["Pt", "16d", 0.5, 0.5, 0.5], ["O", "8a", 0.125, 0.125, 0.125], ["O", "48f", 0.4183, 0.125, 0.125]], "relaxed_in": "r²SCAN", "starting_structure": "a calculated one from the Materials Project"}, "ground_state": {"method": "r²SCAN", "program": "our DFT code", "energy_above_hull_meV_per_atom": 11, "magnetic_order": "none"}, "notes_on_the_results": {"notes": ["VASP then ran DD-RSH-CAM on three of the defect's structures and on the perfect cell, with the atoms held. Those are the states that were stable in r²SCAN or might become so, and the hybrid hasn't tested any other charge. The valence-band top is the perfect cell's highest level, moved by r²SCAN's step from its k-point to the true top, and the gap of 2.5 eV is DD-RSH-CAM's by our DFT code. These values leave out spin–orbit coupling, which narrows the ground state's gap by 0.25 eV. DD-RSH-CAM's share of exact exchange falls from 100% at short range to 12% at long range, which is the inverse of the crystal's electronic permittivity, and is half way between at 0.3 Å. Where a band edge is made of d levels whose shell isn't full, DD-RSH-CAM's gap can be far too wide: by 1 to 3 eV in the monoxides from MnO to NiO (Liu et al., 2020, J. Phys.: Condens. Matter 32, 015502). In our tests it is 0.7 eV too wide in TiO₂, whose shell is empty, and in LiCoO₂, whose cobalt has no moment, it is 6.5 eV where HSE06 gives 4.2.", "A carrier that is widely spread in r²SCAN isn't shown to be localised in the hybrid. In so small a cell its exchange with itself and the size correction then make its level too deep, so that isn't settled. In our tests such acceptors came out 0.15 to 0.35 eV deeper than measured.", "As the Fermi level rises through the gap, the defect's charge goes from 0 to −1, then −2. (0/−1) isn't settled, and came out 0.14 eV above the valence-band top and 2.32 eV below the conduction-band bottom. (−1/−2) lies 0.53 eV above the valence-band top and 1.92 eV below the conduction-band bottom. No positive state was found to be stable in the gap.", "Counting from the valence-band top, the study from r²SCAN's energies, in HSE06's gap of 2.1 eV, has (0/−1) not settled; (−1/−2) not settled. Not all of that study's levels are settled.", "At a charge of −2, it has 3 Bi at 2.19 Å and 7 O at 2.33 to 2.55 Å. At a charge of −1, with one unpaired electron and 56% of the atoms' spin on one O, it has 3 Bi at 2.21 Å and 7 O at 2.34 to 2.54 Å. At a charge of 0, it has 1 O at 1.46 Å, and one O atom has moved 0.7 Å away from it.", "At a charge of −1, DD-RSH-CAM leaves a force of 1.9 eV/Å, net of any in the perfect cell, on an atom, so that state might gain up to some tenths of an eV by relaxing. At a charge of −1 the structure wasn't relaxed in the hybrid, and may spread the hole too far in so polar a crystal, so its level may be deeper.", "No run was made at a positive charge, since the search stops where PBEsol shows no level of the defect's own for more holes, so such a state isn't ruled out.", "The remaining notes are on the crystal's structure and ground state.", "In our tests on compounds of Rh, Ir, Pd, Pt or Au with oxygen or a halogen, so narrow a gap in r²SCAN was typically 45 to 65% narrower than HSE06's, which may itself be too wide."], "on_the_method": {"known_error": "This sort of defect wasn't checked systematically, but donors' levels deeper than 0.1 eV were 0.4 eV from measured ones on average, and anion vacancies' 0.2 eV."}}, "run_times": {"this_property": ["Our DFT code, r²SCAN DFPT permittivity and Born charges with their ground state (22 atoms, 5×5×5 k-mesh, further k-points of its own for the field's response): 17 s on 16 vCPUs (AMD EPYC).", "Our DFT code, RPA@r²SCAN dielectric matrix at one q-point with its ground state (22 atoms, 4 k-points, 1,181 empty bands, 150 eV screening cutoff): 1.7 min on 16 vCPUs (Intel Xeon).", "Our DFT code, DD-RSH-CAM single point (22 atoms, 4×4×4 k-mesh): 48 s on 16 vCPUs (Intel Xeon).", "Our DFT code, HSE06 single point (22 atoms, 4×4×4 k-mesh): 23 s on 16 vCPUs (AMD EPYC).", "Our DFT code, r²SCAN single point with band energies (22 atoms, 4×4×4 k-mesh, bands at 4 k-points): 14 s on 4 vCPUs (Intel Xeon).", "Our DFT code, r²SCAN DFPT Γ-point phonons, permittivity and Born charges with their ground state (22 atoms, 5×5×5 k-mesh, further k-points of its own for the field's response): 86 s on 16 vCPUs (AMD EPYC).", "Our DFT code, r²SCAN DFPT Γ-point phonons with their ground state (22 atoms, 7×7×7 k-mesh): 2.9 min on 16 vCPUs (AMD EPYC).", "pydefect, finite-size charge corrections, 15 runs: 1 to 6 s each on 4 vCPUs (AMD EPYC), summing to 38 s.", "Its runs, timed or not, include those on the perfect crystal, and the semilocal search for the defect's structures."]}}